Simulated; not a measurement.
{"formula": "MgV2O6", "space_group": "Amm2", "property": "orbital make-up of the electronic states", "method": {"name": "r²SCAN, with Löwdin's projections of the states", "program": "our DFT code", "known_error": "In our tests on 61 crystals, our DFT code and VASP agreed within 0.05 eV on a centre and 1 point on a share nine times in ten, but another choice of orbitals often changes a share by 10 to 60% of itself, and typically moves a centre by 0.1 eV, or by 0.3 for an early metal's d and 0.7 for a metal's p."}, "notes": ["Our DFT code projects the states on free atoms' orbitals, made orthogonal by Löwdin's method, and our own script averages over energy, so counts and shares are approximate.", "A shell's centre is the mean energy of the middle 80% of its filled states, over all its element's atoms, and its marks are the means around their 10% and 90% points. Its count includes its share of the bonds, so a formally empty shell has one too.", "What a shell has below the lowest energy that is counted, as in the 2s bands of N, O and F, is left out, so its count can be short.", "Energies are from the valence-band top, and states are counted down to −12 eV. A shell may have gaps between its marks, so its centre is a mean and needn't be a level. Weight in a distant band can pull a mark far out, and the centre too.", "The shares of the highest filled and the lowest empty state are means over any states that are degenerate with them. Those within 0.3 eV can differ, since a flatter band nearby can outweigh that state.", "The rest of the states lies in shells that aren't named, such as most elements' outer s, or in no orbital, as between the atoms. Most metals' empty p shells aren't projected on, so their neighbours' counts and shares take in part of that weight.", "The remaining notes are on the crystal's structure and ground state.", "In our tests on thirteen oxides of pentavalent V, the gap in r²SCAN was from 13% narrower than the measured one to 30% wider, and more often wider."], "caution": "The crystal's structure or ground state is in some doubt; see the notes after the results.", "structure": {"cell": {"a": 5.134, "b": 5.42, "c": 9.587}, "sites": [["Mg", "2a", 0, 0, 0], ["V", "2a", 0, 0, 0.3756], ["V", "2b", 0.5, 0, 0.4986], ["O", "2a", 0, 0, 0.205], ["O", "2b", 0.5, 0, 0.6624], ["O", "8f", 0.2426, 0.2228, 0.44]], "relaxed_in": "r²SCAN", "starting_structure": "a calculated one from the Materials Project"}, "values": {"filled_shells": {"V 3d": {"electrons_per_atom": 2.9, "centre_eV": -3.26, "lower_mark_eV": -4.3, "upper_mark_eV": -1.9}, "O 2p": {"electrons_per_atom": 4.8, "centre_eV": -2.19, "lower_mark_eV": -4.1, "upper_mark_eV": -0.5}}, "shares_within_0.3_eV_of_the_valence_band_top_percent": {"O 2p": 98, "V 3d": 1, "the rest": 1}, "shares_within_0.3_eV_of_the_conduction_band_bottom_percent": {"V 3d": 79, "O 2p": 17, "the rest": 4}, "shares_of_the_highest_filled_state_percent": {"O 2p": 98, "V 3d": 1, "the rest": 1}, "shares_of_the_lowest_empty_state_percent": {"V 3d": 80, "O 2p": 15, "the rest": 5}}, "ground_state": {"method": "r²SCAN", "program": "our DFT code", "energy_above_hull_meV_per_atom": 81, "magnetic_order": "none"}, "repeats": [{"of": "the analysis of the shells", "report": ["Our own script projected VASP's r²SCAN states of our DFT code's structure on free atoms' orbitals, made orthogonal by Löwdin's method, so counts and shares are approximate.", "Filled states per atom, of the shells that this analysis covers, with their centre, and in brackets their mean energies around the 10% and the 90% mark: V 3d, 2.9 electrons at −3.27 eV (−4.35 to −1.91); O 2p, 4.8 electrons at −2.20 eV (−4.11 to −0.46).", "Energies are from the valence-band top, and states are counted down to −12 eV. A shell may have gaps between its marks, and a little weight in a distant band can pull either one far out."]}, {"of": "the analysis of the band edges", "report": ["Our own script projected VASP's r²SCAN states of our DFT code's structure on free atoms' orbitals, made orthogonal by Löwdin's method, so counts and shares are approximate.", "States within 0.3 eV of the valence-band top: 98% O 2p and 1% V 3d. The highest filled state itself is 98% O 2p and 1% V 3d.", "States within 0.3 eV of the conduction-band bottom: 79% V 3d, 17% O 2p and 4% in other orbitals. The lowest empty state itself is 80% V 3d, 15% O 2p and 5% in other orbitals.", "The analysis covers only V 3d and O 2p, so any other shell, such as the s of Mg and V, counts among the other orbitals, however large its part."]}], "notes_on_the_results": {"notes": ["The remaining notes are on the crystal's structure and ground state.", "The crystal lies 81 meV per atom above another structure of this formula, one built by analogy with a form of NiV₂O₆, in space group C2/c.", "Another structure of this formula, a measured one (COD 1522587) in space group C2/m, lies 68 meV per atom below the crystal."]}, "run_times": {"this_property": ["Our DFT code, r²SCAN single point with density of states (9 atoms, 180 k-points, 1,584-point k-mesh for the density of states): 16 s on 16 vCPUs (AMD EPYC)."]}}